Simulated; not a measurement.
{"formula": "HgNiF2", "space_group": "Fdd2", "property": "altermagnetism and spin splitting", "method": {"name": "r²SCAN+U (U = 2.4 eV on Ni)", "program": "dft", "known_error": "Its classing of a given order agreed with a second analysis for all 137 antiferromagnets in our tests, and r²SCAN overstated the largest splitting by 40% in the one metal that we set against photoemission (Yang et al., arXiv:2405.12575)."}, "notes": ["These values belong to the calculated collinear order, which may well not be the real one, and another order would have others.", "The remaining notes are on the crystal's structure and ground state.", "In our tests on five chlorides and bromides, the gap in r²SCAN with a U was up to 1.5 eV too narrow. We have tested no fluoride, whose gap may be several eV too narrow.", "r²SCAN+U can choose the wrong magnetic order, or give one to a crystal that really has none.", "With a U, an order of the d orbitals can distort a crystal far more than it really does."], "values": {"is_altermagnet": true, "largest_spin_moment_within_a_sphere_μB": 1.69, "wave_type": "d", "mean_splitting_in_the_top_1_eV_of_filled_states_eV": 0.065, "mean_splitting_in_the_bottom_1_eV_of_empty_states_eV": 0.077, "largest_splitting_in_those_filled_states_eV": 0.17, "is_clearly_below_other_sorts_of_order": null, "best_other_order_less_best_altermagnet_meV_per_magnetic_atom": 0.6}, "structure": {"cell": {"a": 8.811, "b": 9.292, "c": 6.455}, "sites": [["Hg", "8a", 0, 0, 0], ["Ni", "8a", 0, 0, 0.4154], ["F", "16b", 0.1229, 0.3276, 0.8888]], "relaxed_in": "r²SCAN+U (U = 2.4 eV on Ni)", "starting_structure": "a calculated one from the Alexandria database"}, "ground_state": {"method": "r²SCAN+U", "program": "dft", "energy_above_hull_meV_per_atom": 256, "magnetic_order": "antiferromagnetic"}, "notes_on_the_results": {"notes": ["In the calculated order, spins are opposed in all of the Ni–Ni pairs at 3.59 Å. The real crystal's pattern can be another.", "It is an altermagnet, of d-wave type. No translation or inversion takes one spin's atoms to the other's, but a glide reflection does. So the two spins' bands are split, with a sign that changes across two surfaces through Γ. Of the orders that were searched, the best that isn't an altermagnet lies 0.6 meV per Ni higher. That compares the best order of each sort on the structure and k-points of the search's rougher runs, and so leaves out what each gains by relaxing. An order that alternates from cell to cell is no altermagnet. For each of the 4 distinct ways to double the cell, the one that is most like this order was also run, with no atom moved from this order's own relaxed structure. The lowest of those, which alternates across the (111) planes, lies 1.3 meV per Ni higher. The energy that is given for the best other order counts the lowest of the doubled cells too.", "The splittings leave out spin–orbit coupling, and are between each band and the same band of the other spin at its k-point. A mean splitting is over a mesh of 1,009 k-points that is skewed to keep off the planes where symmetry allows no splitting. The largest splitting found in the top 1 eV of the filled states is 0.17 eV, between −1.03 and −0.86 eV from the valence top, at a point near k = (0.35, 0.43, 0.06). Bands are paired in order of energy, which understates a splitting where they cross. Here k is in the reciprocal axes of the conventional cell.", "Its class and wave type belong to the distorted crystal, and can be others in space group I-42d, with which the relaxation began.", "The remaining notes are on the crystal's structure and ground state.", "The crystal's relaxation began in space group I-42d with 8 atoms in the primitive cell, and didn't keep that symmetry."]}, "run_times": {"this_property": ["r²SCAN+U single point with band energies (8 atoms, 288 k-points, bands at 504 k-points, spin-polarised): 38 s on 16 vCPUs (Intel Xeon).", "r²SCAN+U single point (8 atoms, 6×6×6 k-mesh, spin-polarised): 56 s on 4 vCPUs (Intel Xeon).", "r²SCAN+U single point, 4 runs (16 atoms, 108 k-points, spin-polarised): 22 to 34 s each on 16 vCPUs (Intel Xeon), summing to 1.9 min.", "Together these used 45 vCPU-minutes."]}}